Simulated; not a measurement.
{"property": "formation energy and charge levels of a defect in a 2D semiconductor or insulator", "host": "monolayer MoTe₂ (2H)", "formula": "MoTe2", "defect": "Ti on a site of Te", "symbol": "Ti_Te", "series": ["Atoms on a site of Te, in monolayer MoTe₂, with what is put in changing", "Monolayers with Ti on the site of an anion, with the host changing"], "method": "Plane-wave PAW DFT in our DFT code, on a free-standing monolayer that repeats only in its plane, with no symmetry and no vibrations. r²SCAN+rVV10 made 102 rough relaxations in a cell of 36 sites at one k-point, from different sites, remade bonds, random moves and net spins, and from the lowest neutral shapes among 120 relaxations in the learned potential PET-MAD and in another. r²SCAN+rVV10 relaxed the lowest few at each charge in the main cell of 108 sites at Γ, and HSE06, which has no dispersion here, relaxed the lowest few of those, and each charge's shape at the next. r²SCAN+rVV10 also tried HSE06's lowest. rev-vdW-DF2 relaxed only r²SCAN+rVV10's lowest, or failing that HSE06's. Each of these three functionals has its own lattice, which is held. Forces were brought under 0.025 eV/Å. The charges from −2 to +2 were tried. The screened hybrid is a single point on HSE06's structure. It is r²SCAN with a share of exact exchange that follows the sheet's calculated screening, from 5% at short range to 100% at long range. Spin–orbit coupling is only in the values that name it, which are single points with any moment along the normal. Each listed charge's lowest state in the main cell was tested by our DFT code's search for lower electronic states. A charged cell is corrected to a lone defect by our own form of the dielectric-slab correction (after Komsa and others, Phys. Rev. X 4, 031044), with r²SCAN+rVV10's static polarisabilities and the far atoms' potentials. The large cell has 243 sites.", "lab_check_and_known_error": "This kind missed its lab check for levels, sites and ionisation energies, and passed it for the type of doping. The levels were measured by tunnelling in Mo and W dichalcogenides on substrates, while these sheets are free, and are themselves uncertain by 0.1 to 0.35 eV. With spin–orbit shifts added, HSE06's one-electron levels missed 21 measured depths by 0.30 eV on average (14% of the gap, against a mark of 10%), mostly by being shallower, and ordered 87% of clearly different pairs rightly. Its charge transition levels missed 12 by 0.29 eV (15%), the screened hybrid's by 0.27 (14%), and both ordered only 55% rightly. HSE06 had the measured type of doping in 24 of 26 cases, and the site, shape or spin in 10 of 14, some of them measured on thicker crystals, and two hosts' ionisation energies missed by 3% on average. Before doubtful measurements were set aside those were 25 of 29, 10 of 15 and, for three hosts, 6%. No formation energy was checked against a measurement. In r²SCAN+rVV10, and mostly in Mo and W dichalcogenides, a cell about twice as large moved formation energies and levels by 0.02 eV on average (under 1% of the mean energy or gap), though a shallow carrier's can move by 0.2. In that functional VASP repeated 49 formation energies to 0.02 eV on average (0.7% of their mean size), and 99 levels to under 0.01 eV (0.3% of the gap). In 59 cases from across this kind, a search with three times the starts found an HSE06 state that was over 0.1 eV lower (4% of a typical gap) at 10 of 195 charges, by up to 0.85 eV, though at none in a Mo or W dichalcogenide.", "definitions": "A defect counts as named while its guests stay near their sites and no other atom leaves its own by most of a bond. Other defects of the same atoms, such as swaps, weren't searched in full. Charge transition levels are thermodynamic, between the lowest shapes and spins found at each charge, and include the weakly screened energy of charging a sheet in vacuum. Of the band gaps, only the screened hybrid's and G₀W₀'s have that energy too, so a level just beyond another method's edge (a negative depth) can be inside a free sheet's gap. The screened hybrid's depths can be a few tenths of an eV too large, as its gap is mostly wider than G₀W₀'s and lacks spin–orbit coupling. A substrate or a dielectric would narrow the gap, and make donors and acceptors shallower. A carrier spreads over the cell if its mean weight on the outer half of the atoms is over 60% of that on all. A charge that is only such a carrier isn't counted, and a method that doesn't hold a charge has no value for its levels. A defect that is positive at mid-gap acts as a donor, and one that is negative as an acceptor, while a neutral one may still be a deep trap. There two charges are given where a level lies within 0.1 eV, and a neutral defect's spread carrier counts as given up. The screening length is 2π times the in-plane polarisability. One-electron levels are Kohn–Sham eigenvalues above that method's valence band, aligned by the far atoms with no charge correction. They're among the ten bands on either side of the last filled one, less those that spread over the cell. Without spin or spin–orbit coupling each holds two electrons. HSE06's solid reservoirs have r²SCAN+rVV10's cells, which are scaled to its own minimum unless they hold layers, chains or molecules. In a limit that is rich in one of the host's elements, the monolayer sets the other's, and no further compound is considered. A method in which the monolayer is unstable against its elements has no such limits. Heights count from the bent sheet, and nearest atoms are in Å from the defect's middle, with z along the normal. Moments are Hirshfeld's. A small v is a vacancy.", "notes": ["Ti_Te(+1) has opposed moments in HSE06, which favours them, so it may be a broken-symmetry stand-in for the true spin state. Its largest moment is 1.0 μB there, and 0.5 in r²SCAN+rVV10.", "In HSE06 the level to the charge +2 lies well inside the valence band, and isn't listed.", "In HSE06 the level to the charge -2 lies well inside the conduction band, and isn't listed.", "In HSE06 the charge +1 is stable over less than 0.15 eV, which is within the method's error."], "host_values": {"lattice_constants_Å": {"HSE06": [3.512], "r²SCAN+rVV10": [3.54], "rev-vdW-DF2": [3.538]}, "bonds_in_HSE06_Å": {"Mo–Te": [2.7]}, "band_gap_eV": {"HSE06": 1.57, "screened hybrid": 1.9, "r²SCAN+rVV10": 1.17, "rev-vdW-DF2": 1.11, "r²SCAN+rVV10 with spin–orbit coupling": 1.04, "G₀W₀ from r²SCAN, on HSE06's structure": 1.67}, "valence_band_from_the_vacuum_eV": {"HSE06": -5.22, "screened hybrid": -5.4, "r²SCAN+rVV10": -5.08, "rev-vdW-DF2": -5.08, "r²SCAN+rVV10 with spin–orbit coupling": -4.95}, "static_screening_length_in_r²SCAN+rVV10_Å": 67.6, "carriers_trapped_by_the_perfect_sheet": {"about": "In the same cells and methods, the sheet with no defect was searched for a pair of holes or of electrons that traps itself, from joined atoms and broken bonds, and in HSE06 for a single carrier, from a few distortions. A positive depth means that they are lower trapped than in the band, and a negative one that the state is metastable. No barrier to trapping was calculated, and none of this was checked against a measurement.", "states": [{"carriers": "an electron", "structure_in_HSE06": "No bond is made or broken. The largest moment is 0.78 μB, on Mo.", "transition": "(0/-1)", "below_the_conduction_band_eV": {"HSE06": -0.06, "screened hybrid": 0.02}}, {"carriers": "two electrons", "structure_in_HSE06": "No bond is made or broken. The largest moment is 0.80 μB, on Mo.", "transition": "(0/-2)", "below_the_conduction_band_eV": {"HSE06": -0.33, "screened hybrid": -0.24}}]}, "formation_energy_eV_per_formula_unit": {"HSE06": -1.0, "r²SCAN+rVV10": -0.66, "rev-vdW-DF2": -0.53}}, "formation_energy_when_neutral_eV": {"from hcp Ti and solid Te (P3_121)": {"HSE06": 1.94, "r²SCAN+rVV10": 2.06, "rev-vdW-DF2": 1.98, "r²SCAN+rVV10 in the large cell": 2.05}, "on the two limits": "They are lower bounds, since a guest's own compounds with the host's elements may form first, which can raise them by several eV.", "Mo-rich, with Ti from hcp Ti": {"HSE06": 1.44, "r²SCAN+rVV10": 1.73, "rev-vdW-DF2": 1.71}, "Te-rich, with Ti from hcp Ti": {"HSE06": 1.94, "r²SCAN+rVV10": 2.06, "rev-vdW-DF2": 1.98}}, "charge_with_the_Fermi_level_at_mid_gap": {"HSE06": "0", "screened hybrid": "0", "r²SCAN+rVV10": "0", "rev-vdW-DF2": "0"}, "charges_stable_within_the_gap": {"HSE06": [1, 0, -1], "screened hybrid": [1, 0, -1]}, "charge_transition_levels": [{"transition": "(+1/0)", "from_the_vacuum_eV": {"HSE06": -5.1, "screened hybrid": -5.1, "r²SCAN+rVV10": -5.14, "rev-vdW-DF2": -5.17, "r²SCAN+rVV10 with spin–orbit coupling": -5.11, "r²SCAN+rVV10 in the large cell": -5.15}, "above_the_valence_band_eV": {"HSE06": 0.11, "screened hybrid": 0.3, "r²SCAN+rVV10": -0.07, "rev-vdW-DF2": -0.09, "r²SCAN+rVV10 with spin–orbit coupling": -0.17, "r²SCAN+rVV10 in the large cell": -0.07}, "below_the_conduction_band_eV": {"HSE06": 1.46, "screened hybrid": 1.6, "r²SCAN+rVV10": 1.24, "rev-vdW-DF2": 1.2, "r²SCAN+rVV10 with spin–orbit coupling": 1.2, "r²SCAN+rVV10 in the large cell": 1.24}}, {"transition": "(0/-1)", "caution": "Some of these results are doubtful; see the notes after them.", "from_the_vacuum_eV": {"HSE06": -3.89, "screened hybrid": -3.78, "r²SCAN+rVV10": -3.88, "rev-vdW-DF2": -3.79, "r²SCAN+rVV10 with spin–orbit coupling": -3.87, "r²SCAN+rVV10 in the large cell": -3.87}, "above_the_valence_band_eV": {"HSE06": 1.33, "screened hybrid": 1.62, "r²SCAN+rVV10": 1.2, "rev-vdW-DF2": 1.29, "r²SCAN+rVV10 with spin–orbit coupling": 1.08, "r²SCAN+rVV10 in the large cell": 1.2}, "below_the_conduction_band_eV": {"HSE06": 0.24, "screened hybrid": 0.28, "r²SCAN+rVV10": -0.02, "rev-vdW-DF2": -0.19, "r²SCAN+rVV10 with spin–orbit coupling": -0.04, "r²SCAN+rVV10 in the large cell": -0.03}, "notes_on_the_results": {"caution": ["At the charge -1 the same atoms were 0.4 eV lower as another defect, in r²SCAN+rVV10's rough search, though against the neutral state the counted one then gained most of that in the main cell."]}}], "agreement_of_the_methods": "HSE06, r²SCAN+rVV10 and rev-vdW-DF2 agree on the sign of the formation energy from the elements, and span 0.12 eV, or 6% of the largest. HSE06, screened hybrid, r²SCAN+rVV10 and rev-vdW-DF2 agree on its charge at mid-gap. From the vacuum, the 4 functionals' (+1/0) levels span 0.07 eV, or 4% of HSE06's gap. From the vacuum, the 4 functionals' (0/-1) levels span 0.11 eV, or 7% of HSE06's gap.", "states": [{"charge": 1, "method": "HSE06", "net_spin_μB": 1, "structure": "One Ti lies 0.43 Å sideways from a site of Te, with 3 Mo at 2.57 (×2) and 2.88 Å and 4 Te at 3.01 (×2) and 3.42 (×2) Å.", "largest_moments_μB": ["Ti 0.97", "Mo 0.50", "Mo -0.36", "Mo -0.35", "Mo 0.07", "Mo 0.07", "Te 0.05"], "Bader_charges_e": ["Ti +1.09"], "one_electron_levels_in_the_gap_eV": {"HSE06": ["1.38 (×2): up, empty, 57% on Mo, 24% on Te, 19% on Ti", "0.83: down, empty, 57% on Mo, 27% on Te, 16% on Ti"], "r²SCAN+rVV10 with spin–orbit coupling": ["0.25: empty", "0.94 (×2): empty"]}, "charge_correction_eV": 0.67, "nearest_atoms": ["Ti 0.00 0.00 1.65", "Mo 0.40 -1.73 -0.21", "Mo -1.30 1.22 -0.21", "Mo 1.97 1.15 -0.12", "Te -1.32 -2.71 1.72", "Te -3.01 0.22 1.72", "Te 2.04 3.16 1.71", "Te 3.75 0.20 1.71", "Te 2.08 -2.72 1.69", "Te -1.32 3.17 1.70", "Te 0.37 0.22 -2.06", "Mo -3.12 -1.79 -0.08"]}, {"charge": 0, "method": "HSE06", "net_spin_μB": 0, "structure": "One Ti lies 0.16 Å inwards from a site of Te, with 3 Mo at 2.58 Å and 6 Te at 3.38 (×5) and 3.40 Å.", "Bader_charges_e": ["Ti +1.08"], "one_electron_levels_in_the_gap_eV": {"HSE06": [], "r²SCAN+rVV10 with spin–orbit coupling": []}, "nearest_atoms": ["Ti 0.00 0.00 1.52", "Mo -0.01 -1.92 -0.20", "Mo 1.66 0.97 -0.20", "Mo -1.67 0.97 -0.19", "Te 1.70 -2.91 1.69", "Te 3.38 -0.01 1.69", "Te -1.71 -2.91 1.68", "Te -1.68 2.94 1.69", "Te 1.67 2.94 1.68", "Te -3.39 -0.01 1.69", "Te -0.01 0.01 -2.07"], "next_states_found": [{"higher_by_eV": {"HSE06": 0.0}, "net_spin_μB": 0, "structure": "One Ti lies 0.55 Å inwards from a site of Te, with 3 Mo at 2.60 Å and 7 Te at 2.84, 3.49 (×4) and 3.51 (×2) Å."}]}, {"charge": -1, "method": "HSE06", "net_spin_μB": 1, "structure": "One Ti lies 0.60 Å inwards and 0.42 Å sideways from a site of Te, with 3 Mo at 2.55 (×2) and 2.75 Å and 3 Te at 2.81, 3.12 and 3.14 Å.", "largest_moments_μB": ["Mo 0.66", "Mo 0.61", "Ti -0.26", "Mo -0.11", "Mo -0.07", "Mo -0.07", "Mo 0.06"], "Bader_charges_e": ["Ti +1.17"], "one_electron_levels_in_the_gap_eV": {"HSE06": ["0.51: up, filled, 66% on Mo, 25% on Te, 9% on Ti", "0.17: down, filled, 62% on Mo, 31% on Te, 7% on Ti", "1.50: down, empty, 64% on Mo, 28% on Te, 8% on Ti"], "r²SCAN+rVV10 with spin–orbit coupling": ["0.05 (×2): filled", "0.09: filled", "0.47: filled", "0.99: empty"]}, "charge_correction_eV": 0.61, "nearest_atoms": ["Ti 0.00 0.00 1.13", "Mo -1.63 1.46 -0.20", "Mo 0.47 -2.13 -0.20", "Mo 2.14 1.24 -0.08", "Te 0.26 0.15 -1.67", "Te -1.34 -2.74 1.73", "Te -3.07 0.22 1.74", "Te 2.02 3.17 1.77", "Te 3.76 0.17 1.76", "Te -1.41 3.28 1.75", "Te 2.14 -2.86 1.75", "Mo -3.14 -1.79 -0.07"], "next_states_found": [{"higher_by_eV": {"HSE06": 0.18}, "net_spin_μB": 1, "structure": "One Ti lies 0.13 Å inwards from a site of Te, with 3 Mo at 2.58 (×2) and 2.62 Å and 6 Te at 3.36 (×2), 3.38 (×3) and 3.42 Å. Its moments are opposed (a broken-symmetry state), so this isn't a true gap between multiplets."}, {"higher_by_eV": {"HSE06": 0.85}, "net_spin_μB": 1, "structure": "One Mo lies 0.43 Å along the normal and 1.36 Å sideways from a site of Mo, with 1 Ti at 2.48 Å, 3 Mo at 2.60, 2.76 and 3.60 Å and 6 Te at 2.66, 2.70, 2.78, 2.93, 3.00 and 3.06 Å. From it, that site's other neighbours are 1 Te at 4.66 Å. One Ti lies 1.04 Å along the normal and 1.15 Å sideways from a site of Mo, with 3 Mo at 2.48, 2.89 and 2.93 Å and 4 Te at 2.66, 2.82 (×2) and 3.03 Å. A site of Te is empty, and around it Mo–Mo is 3.00 Å, against 3.51 Å in the perfect sheet. Those two sites are 2.71 Å apart. Of the host's atoms, these have drawn together: Mo–Mo from 3.51 to 3.00 Å. The sheet bends by 0.3 Å across the cell. Its moments are opposed (a broken-symmetry state), so this isn't a true gap between multiplets."}]}], "lowest_neutral_shapes_of_the_search": [{"method": "r²SCAN+rVV10, roughly, in the small cell", "above_the_lowest_eV": 0.0, "net_spin_μB": 0, "structure": "One Ti lies 0.57 Å inwards and 0.20 Å sideways from a site of Te, with 3 Mo at 2.59 (×2) and 2.69 Å and 5 Te at 2.81, 3.34 (×2) and 3.55 (×2) Å."}, {"method": "r²SCAN+rVV10, roughly, in the small cell", "above_the_lowest_eV": 0.05, "net_spin_μB": 0, "structure": "One Ti lies 0.14 Å inwards from a site of Te, with 3 Mo at 2.58 Å and 6 Te at 3.42 (×3) and 3.43 (×3) Å."}, {"method": "r²SCAN+rVV10, roughly, in the small cell", "above_the_lowest_eV": 1.49, "net_spin_μB": 2, "structure": "One Mo lies 0.36 Å from the sheet's middle plane, in a hollow, with 1 Ti at 2.52 Å, 3 Mo at 2.58, 2.77 and 3.54 Å and 6 Te at 2.66, 2.71, 2.79, 3.00 (×2) and 3.14 Å. One Ti lies 1.09 Å along the normal and 1.16 Å sideways from a site of Mo, with 3 Mo at 2.52, 2.83 and 3.00 Å and 4 Te at 2.66, 2.83 (×2) and 3.05 Å. From it, that site's other neighbours are 2 Te at 3.85 and 4.62 Å. A site of Te is empty, and around it Mo–Mo is 3.09 Å, against 3.54 Å in the perfect sheet. Those two sites are 2.72 Å apart. Of the host's atoms, these have drawn together: Mo–Mo from 3.54 to 3.09 Å. The sheet bends by 0.2 Å across the cell."}], "run_times": ["r²SCAN+rVV10 single point in our DFT code (36 atoms): 14 s on 4 vCPUs (AMD EPYC).", "r²SCAN+rVV10 rough relaxations of the search, up to eight in turn, in our DFT code, 22 runs (36 atoms): 69 to 3,007 s each on 4 vCPUs (AMD EPYC, Intel Xeon).", "relaxations with a learned potential, and not DFT (36 atoms): 10 s on one shared H100.", "relaxations with the learned potential PET-MAD, and not DFT (36 atoms): 79 s on 16 vCPUs (AMD EPYC).", "r²SCAN+rVV10 single point in our DFT code, 7 runs (108 atoms): 43 to 296 s each on 16 vCPUs (AMD EPYC, Intel Xeon).", "r²SCAN+rVV10 relaxation in our DFT code, 15 runs (108 atoms): 104 to 713 s each on 16 vCPUs (AMD EPYC, Intel Xeon).", "HSE06 single point in our DFT code (108 atoms): 14 s on one H100.", "HSE06 relaxation in our DFT code, 11 runs (108 atoms): 14 to 56 s each on one H200.", "HSE06 relaxation in our DFT code, 9 runs (108 atoms): 330 to 3,490 s each on 16 vCPUs (AMD EPYC, Intel Xeon).", "HSE06 search for a lower electronic state in our DFT code, 4 runs (108 atoms): 2,626 to 4,274 s each on 32 vCPUs (AMD EPYC, Intel Xeon).", "r²SCAN+rVV10 search for a lower electronic state in our DFT code, 7 runs (108 atoms): 311 to 1,562 s each on 16 vCPUs (AMD EPYC, Intel Xeon).", "screened hybrid single point in our DFT code (108 atoms): 31 s on one H200.", "screened hybrid single point with a search for a lower electronic state in our DFT code, 2 runs (108 atoms): 75 to 135 s each on one H100.", "rev-vdW-DF2 single point in our DFT code (108 atoms): 26 s on 16 vCPUs (AMD EPYC).", "rev-vdW-DF2 relaxation with a search for a lower electronic state in our DFT code, 5 runs (108 atoms): 80 to 522 s each on 16 vCPUs (AMD EPYC, Intel Xeon).", "r²SCAN+rVV10 spin–orbit single point in our DFT code (108 atoms): 15 s on one H200.", "r²SCAN+rVV10 spin–orbit single point with a search for a lower electronic state in our DFT code, 2 runs (108 atoms): 27 to 29 s each on one H100.", "r²SCAN+rVV10 single point in our DFT code (243 atoms): 141 s on 32 vCPUs (AMD EPYC).", "r²SCAN+rVV10 relaxation in our DFT code, 2 runs (243 atoms): 26 to 30 s each on one H100.", "HSE06 search for a lower electronic state in our DFT code, 3 runs (108 atoms): 56 to 129 s each on one H200.", "screened hybrid single point with a search for a lower electronic state in our DFT code, 3 runs (108 atoms): 51 to 168 s each on one H200.", "r²SCAN+rVV10 spin–orbit single point with a search for a lower electronic state in our DFT code, 3 runs (108 atoms): 22 to 59 s each on one H200.", "r²SCAN+rVV10 relaxation in our DFT code, 3 runs (243 atoms): 21 to 40 s each on one H200."]}